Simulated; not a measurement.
{"material": "amorphous Sb₃₉Ge₂₂Te₃₉", "family": "selector and phase-change alloys", "design": {"base": "Sb", "second": "Ge", "second_percent": 22, "third": "Te", "third_percent": 39, "fourth": null, "fourth_percent": 0}, "nominal_atomic_percent": {"Ge": 22.0, "Sb": 39.0, "Te": 39.0}, "method": "One cell of this glass, which learned potentials quenched from the melt and DFT then relaxed. One cell's values scatter about the glass's. The melts were cooled under a load, which was chosen to bring six trial glasses near their measured densities. So fast a quench leaves more disorder than a real glass has, and the composition may really crystallise or unmix. The cells were relaxed in r²SCAN+rVV10 at one k-point, without spin, first by VASP and then more tightly by our DFT code, which moved this cell's atoms by up to 1.09 Å. The density, the neighbours, the spectrum and HSE06's levels are our DFT code's, of the cells as it left them. The moduli, the formation energy and any dielectric constant are VASP's, of the cells as VASP had left them. A cell counts as relaxed if no force is over 0.15 eV/Å. A learned potential proposes how the ions follow a strain or a field, and directions in which it slides are pinned. That can leave one cell's modulus a fifth too high. The moduli are Voigt's averages, an upper bound. Neighbours are counted within 0.4 Å of the sum of their covalent radii but not across four-membered rings, and their means are over the atoms. The mean bond length averages each kind of bond's median. The formation energy is from the elements' crystals and molecules, whose runs had their own cutoff and k-meshes, with no correction. The electrons' responses are plain r²SCAN's. The spectrum is our DFT code's, of independent electrons on a 2×2×2 mesh, with the empty bands raised by HSE06's shift. Tauc's line is fitted where α is 100,000 to 400,000 per cm. The index is at 1550 nm, from that spectrum alone. The index leaves out the defects' absorption, below the Tauc gap or under 0.25 eV in r²SCAN. A nearly gapless cell's index can be a fifth from the others'. In plain r²SCAN this cell's gap is 0.54 eV at Γ, but 0.33 eV on the spectrum's mesh, so a gap at Γ overstates its band gap.", "check_against_measurements": {"summary": "Against measurements on chalcogenide films and glasses, this method's mean error, and its root-mean-square error in a change, were: density 3% low and 4% (32 cases, and 1 with no value); Young's modulus 14% low and 20% (32 cases); index 7% high and 11% (18 cases); dielectric constant κ 4% high and 24% (8 cases, and 2 with no value); Tauc gap 22% low and 29% (27 cases). Over amorphous materials of all sorts, they were 1% high and 2% for 50 bond lengths, and 1% high and 13% for 53 coordination numbers. Between like materials the Tauc gap did no better than predicting no change. There were too few cases to judge dielectric constant κ. No formation energy or thermal conductivity was compared. The check didn't have our DFT code's relaxation, spectra and levels, so the errors with those are untested.", "properties": {"density": {"bar": "met", "least_change_taken_as_resolved": "10%"}, "Young's modulus": {"bar": "missed, with an error in a change of 20%, against a bar of 13% and 44% for predicting no change", "least_change_taken_as_resolved": "22%"}, "refractive index": {"bar": "missed, with an error in a change of 11%, against a bar of 3.5% and 22% for predicting no change", "least_change_taken_as_resolved": "13%"}, "mean bond length": {"bar": "missed, with an error in a change of 2.7% among films, against a bar of 2% and 22% for predicting no change", "least_change_taken_as_resolved": "4%"}, "mean coordination number": {"bar": "missed, with an error in a change of 13% (15% among films), against a bar of 10% and 69% for predicting no change", "least_change_taken_as_resolved": "17%"}}, "failed": {"Tauc gap, between like materials": "an error in a change of 29%, against a bar of 9% and 24% for predicting no change"}}, "atoms_in_the_cell": {"Ge": 22, "Sb": 38, "Te": 38}, "density_g_per_cm3": 5.793, "youngs_modulus_gpa": null, "mean_coordination": 2.959, "mean_bond_length_angstrom": 2.78, "formation_energy_ev_per_atom": 0.081, "refractive_index": 5.26, "tauc_gap_ev": 0.481, "bulk_modulus_gpa": null, "shear_modulus_gpa": null, "hse06_gap_between_levels_at_gamma_ev": 0.736, "failures": ["It gave no response to a field. As VASP had left it, its gap in r²SCAN is under 0.25 eV, which is too narrow for a finite field."], "structure_from_the_learned_potential": {"cubic_cell_side_angstrom": 14.483, "positions_angstrom": {"Ge": [[1.691, 2.998, 0.685], [12.927, 8.99, 8.772], [10.712, 10.476, 12.721], [0.452, 5.567, 3.429], [6.302, 9.782, 0.064], [10.656, 7.863, 8.926], [0.878, 4.278, 6.941], [13.769, 13.907, 11.46], [13.656, 7.17, 7.175], [11.906, 5.897, 12.13], [6.062, 5.334, 2.066], [12.054, 2.107, 14.197], [5.099, 11.692, 11.034], [8.806, 0.917, 4.58], [2.326, 10.584, 4.333], [13.708, 11.648, 10.285], [8.126, 13.484, 9.716], [3.996, 9.274, 0.778], [12.162, 3.013, 4.61], [7.404, 3.13, 2.208], [9.901, 8.21, 13.259], [7.817, 7.847, 0.133]], "Sb": [[9.523, 0.102, 7.719], [13.112, 3.353, 11.885], [2.962, 4.448, 11.604], [9.493, 10.306, 2.224], [11.057, 5.392, 1.986], [7.332, 7.627, 6.127], [4.059, 13.388, 1.873], [4.491, 13.414, 12.978], [13.394, 10.132, 12.613], [4.378, 6.901, 12.11], [10.575, 12.06, 4.253], [8.586, 1.563, 0.313], [7.494, 3.856, 7.411], [10.171, 11.838, 10.367], [13.633, 5.0, 8.78], [3.027, 1.011, 11.638], [6.906, 11.672, 1.879], [5.259, 1.973, 9.945], [12.119, 7.397, 0.081], [1.463, 11.284, 8.775], [12.62, 9.298, 2.357], [1.95, 12.022, 12.938], [7.33, 0.817, 11.527], [2.242, 11.212, 1.274], [4.2, 2.307, 5.492], [9.543, 6.663, 11.057], [12.02, 12.981, 8.238], [6.213, 1.221, 7.28], [9.948, 6.079, 6.949], [4.149, 5.877, 7.995], [10.565, 12.197, 0.325], [13.577, 13.503, 3.334], [2.19, 0.165, 5.549], [11.147, 1.718, 9.793], [5.788, 9.746, 4.782], [13.404, 11.649, 0.978], [11.657, 10.613, 6.607], [6.129, 4.885, 9.789]], "Te": [[3.126, 10.017, 10.742], [1.649, 0.385, 2.621], [6.511, 5.702, 13.774], [1.488, 6.617, 5.853], [2.828, 4.665, 2.465], [3.609, 9.696, 6.601], [13.308, 3.397, 1.753], [0.4, 2.697, 5.013], [11.14, 14.175, 12.015], [8.842, 3.059, 10.693], [11.499, 3.647, 7.45], [6.09, 12.238, 8.695], [11.854, 0.47, 5.546], [8.184, 12.694, 5.56], [2.065, 6.675, 9.74], [0.728, 4.86, 13.294], [5.955, 5.223, 5.351], [2.899, 3.122, 8.02], [14.473, 1.535, 9.978], [0.129, 11.839, 5.427], [8.339, 6.9, 2.508], [10.268, 0.427, 2.287], [2.436, 7.667, 13.995], [11.895, 7.141, 5.201], [7.579, 13.278, 14.173], [0.45, 0.03, 13.747], [2.343, 13.907, 8.73], [0.725, 8.261, 2.648], [6.26, 7.915, 8.706], [10.085, 4.128, 14.134], [6.918, 10.071, 12.017], [4.212, 2.634, 13.771], [4.203, 12.696, 4.649], [13.688, 7.685, 11.068], [9.213, 9.887, 8.006], [4.433, 7.957, 3.021], [6.234, 1.123, 3.407], [9.262, 3.722, 4.065]]}}, "structure_relaxed_by_dft": {"cubic_cell_side_angstrom": 14.697, "positions_angstrom": {"Ge": [[1.629, 3.207, 0.568], [13.261, 9.222, 9.0], [11.003, 10.547, 12.97], [0.291, 5.788, 3.45], [6.577, 10.026, 0.019], [10.975, 8.109, 9.285], [0.735, 4.367, 6.998], [14.014, 14.075, 11.469], [13.914, 7.361, 7.319], [12.153, 5.961, 12.501], [6.297, 5.413, 1.83], [12.084, 2.145, 14.307], [5.162, 11.909, 11.144], [8.775, 1.325, 4.398], [2.447, 10.678, 4.349], [14.043, 11.795, 10.256], [8.418, 13.812, 9.552], [4.24, 9.547, 0.697], [11.848, 3.122, 5.65], [7.612, 3.125, 1.83], [10.308, 8.246, 13.545], [8.112, 8.024, 0.07]], "Sb": [[9.151, 0.425, 6.969], [12.944, 3.236, 11.911], [3.14, 4.64, 11.792], [9.635, 10.525, 2.464], [11.819, 5.506, 1.914], [7.434, 7.638, 6.023], [3.852, 13.819, 2.031], [4.459, 13.712, 12.999], [13.665, 10.369, 12.6], [4.579, 7.109, 12.327], [10.737, 12.278, 4.529], [9.173, 1.303, 0.397], [7.408, 3.801, 7.164], [10.171, 11.976, 10.644], [14.133, 5.311, 9.07], [3.12, 1.204, 11.681], [7.102, 11.907, 1.926], [5.373, 1.974, 9.899], [12.713, 7.694, 0.171], [1.566, 11.414, 8.723], [12.832, 9.327, 2.606], [2.017, 12.23, 13.176], [7.18, 0.491, 11.508], [2.402, 11.444, 1.256], [3.834, 2.356, 5.566], [9.842, 6.796, 11.325], [12.107, 12.893, 8.715], [5.953, 1.233, 7.144], [10.137, 6.284, 7.443], [4.192, 5.951, 8.052], [10.864, 12.213, 0.475], [13.789, 13.403, 3.437], [2.016, 0.066, 5.739], [10.923, 1.728, 10.466], [5.875, 9.781, 4.764], [13.676, 11.621, 1.138], [11.751, 10.678, 6.874], [6.295, 4.875, 9.689]], "Te": [[3.273, 10.153, 10.648], [1.336, 0.404, 2.68], [6.797, 5.905, 13.78], [1.428, 6.649, 5.812], [2.608, 4.703, 2.633], [3.727, 9.762, 6.59], [13.639, 3.253, 1.523], [14.512, 2.822, 5.186], [11.408, 14.157, 12.257], [8.72, 2.835, 11.846], [11.584, 3.983, 8.307], [6.234, 12.492, 8.841], [11.92, 0.451, 6.263], [8.242, 12.749, 5.666], [2.153, 6.842, 9.791], [0.848, 4.992, 13.376], [5.96, 5.314, 5.234], [2.732, 3.159, 8.089], [14.401, 1.581, 10.058], [0.162, 11.74, 5.464], [8.541, 6.937, 2.403], [10.494, 0.216, 2.652], [2.71, 7.722, 14.304], [12.058, 6.817, 5.504], [7.767, 13.592, 14.464], [0.502, 14.618, 13.776], [2.41, 14.075, 8.674], [0.781, 8.371, 2.64], [6.382, 7.908, 8.647], [10.392, 4.398, 14.408], [7.069, 10.382, 12.16], [4.422, 2.737, 13.709], [4.101, 12.997, 4.752], [14.026, 7.91, 11.324], [9.338, 9.95, 8.208], [4.595, 8.129, 2.901], [6.342, 1.302, 3.375], [9.382, 3.799, 3.725]]}}, "structure_as_vasp_had_left_it": {"cubic_cell_side_angstrom": 14.63, "positions_angstrom": {"Ge": [[1.562, 3.099, 0.558], [13.02, 9.201, 8.842], [10.836, 10.563, 12.936], [0.296, 5.642, 3.357], [6.449, 9.86, 0.045], [10.766, 8.022, 9.013], [0.877, 4.468, 6.822], [13.851, 13.97, 11.518], [13.866, 7.407, 7.131], [11.949, 6.003, 12.315], [6.214, 5.4, 2.041], [12.168, 2.144, 14.093], [5.075, 11.797, 11.166], [8.904, 1.0, 4.712], [2.459, 10.593, 4.446], [13.761, 11.66, 10.396], [8.22, 13.633, 9.895], [4.139, 9.453, 0.799], [12.07, 3.011, 5.246], [7.533, 3.117, 2.179], [10.118, 8.222, 13.376], [7.987, 7.875, 0.051]], "Sb": [[9.631, 0.152, 7.85], [13.262, 3.43, 11.864], [3.056, 4.593, 11.71], [9.599, 10.524, 2.328], [11.438, 5.364, 1.929], [7.472, 7.648, 6.081], [3.974, 13.642, 1.992], [4.408, 13.571, 13.071], [13.514, 10.113, 12.81], [4.571, 6.994, 12.3], [10.681, 12.273, 4.378], [8.887, 1.471, 0.422], [7.519, 3.85, 7.444], [10.254, 11.927, 10.547], [14.069, 5.321, 8.865], [3.077, 1.086, 11.712], [6.971, 11.772, 1.926], [5.281, 2.031, 10.001], [12.465, 7.635, 0.154], [1.362, 11.329, 8.819], [12.676, 9.301, 2.576], [1.909, 12.13, 13.166], [7.3, 0.844, 11.648], [2.313, 11.354, 1.343], [4.161, 2.271, 5.614], [9.632, 6.802, 11.117], [12.067, 13.024, 8.38], [6.185, 1.195, 7.368], [10.068, 6.125, 7.118], [4.087, 6.029, 7.923], [10.735, 12.357, 0.432], [13.808, 13.468, 3.372], [2.176, 0.092, 5.751], [11.124, 1.763, 10.058], [5.87, 9.802, 4.865], [13.518, 11.596, 1.092], [11.687, 10.685, 6.678], [6.142, 5.092, 9.704]], "Te": [[3.129, 10.087, 10.734], [1.55, 0.462, 2.674], [6.667, 5.687, 13.828], [1.507, 6.783, 5.633], [2.666, 4.692, 2.459], [3.758, 9.804, 6.751], [13.492, 3.228, 1.562], [0.157, 2.791, 5.05], [11.209, 14.234, 12.114], [8.814, 3.151, 10.969], [11.681, 3.838, 7.855], [6.118, 12.467, 8.86], [12.089, 0.388, 5.823], [8.292, 12.874, 5.646], [2.044, 6.813, 9.729], [0.731, 4.987, 13.314], [6.052, 5.216, 5.362], [2.838, 3.279, 8.037], [14.521, 1.478, 10.065], [0.172, 11.801, 5.455], [8.529, 6.906, 2.422], [10.524, 0.407, 2.476], [2.646, 7.702, 14.216], [12.001, 6.967, 5.269], [7.677, 13.472, 14.449], [0.33, 14.506, 13.866], [2.396, 13.937, 8.713], [0.62, 8.177, 2.289], [6.479, 7.934, 8.728], [10.248, 4.201, 14.27], [6.968, 10.229, 12.125], [4.279, 2.741, 13.739], [4.168, 12.838, 4.758], [13.717, 7.786, 11.139], [9.229, 9.954, 7.949], [4.551, 8.08, 3.038], [6.41, 1.142, 3.543], [9.423, 3.758, 3.974]]}}, "notes_on_the_results": {"why_null": "Values of youngs_modulus_gpa, bulk_modulus_gpa and shear_modulus_gpa that aren't known to be sound are left out."}, "run_times": ["melt and quench on a learned NEP in LAMMPS, and an anneal on PET-MAD-S 1.6, 6 runs (98 to 102 atoms): 1,217 to 1,682 s each on 4 vCPUs (AMD EPYC).", "r²SCAN+rVV10 relaxation in our DFT code, 6 runs (98 to 102 atoms): 62 to 349 s each on 8 vCPUs (AMD EPYC, Intel Xeon).", "r²SCAN optical spectrum and HSE06 levels in our DFT code, 6 runs (98 to 102 atoms): 112 to 158 s each on 16 vCPUs (AMD EPYC)."]}